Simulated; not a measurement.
{"fragment": "chain-C6", "formula": "C6", "abbreviations": {"chain-C6": "a chain of bare carbon atoms, C6"}, "face": "MnP-type RhSi(011)", "about": "Part of a survey of atoms and small clusters of C, B, Si and P, some with N or O, which a precursor or co-reactant might leave in the thermal atomic layer deposition of RhSi on itself. The slab was cut from the crystal at rev-vdW-DF2's lattice (a = 5.570, b = 3.107, c = 6.393 Å), and is 7.0 Å thick, with its lowest 50% of atoms held and Si outermost. In rev-vdW-DF2 it had the lowest surface energy of 38 endings of 9 low-index faces that aren't polar, each in its smallest cell, at chemical potentials midway between those of the film's equilibria with its two neighbouring solids. In rev-vdW-DF2's tests of this slab with Cl, CO and an adatom, a finer k-mesh than the energies' moved an energy of adsorption by up to 0.02 eV (1.2%), and more held layers by 0.05 eV (3.8%), where the percentages are of those energies' mean size. The film is taken to be this form of the crystal, though it may grow in another, or be amorphous.", "method": "Plane-wave PAW DFT. rev-vdW-DF2 made the structures and vibrations, from starts that learned potentials proposed, and r²SCAN+rVV10, optB88-vdW and RPBE are single points on those structures. optB88-vdW is close kin to rev-vdW-DF2, so their agreement shows little, and RPBE has no dispersion, so it binds large fragments too weakly. A star marks what is adsorbed. Each fragment is alone in its cell on a clean face, where a film that grows is crowded and rough. Energies are electronic, with no zero-point energy unless they say so. The slab is Rh48Si48, with its lowest 48 atoms held, in a cell of 1.58 nm² by 22.5 Å, with a dipole correction. Its k-mesh is 2×2 shifted for structures and 2×2 shifted for energies, which are extrapolated from a Gaussian smearing of 0.2 eV. Each energy had a search for lower electronic states. rev-vdW-DF2's also tested for a magnet, and the other methods have spin only where it found one. Free molecules and solids were relaxed in rev-vdW-DF2 too, in cells and meshes of their own, and each method has one cutoff for them and the slab. Atoms count as bonded within 1.22 times the sum of their covalent radii plus 0.1 Å, and hollows of different stacking aren't told apart. Wavenumbers are with the slab held still, so by the reduced mass the stretch of a bond to one of its atoms is too low, by up to about half where that atom is much the lighter.", "search": "The learned potential PET-MAD relaxed 112 starts, which were made by docking it at random sites. It then tried 96 changes to the lowest. Another learned potential relaxed 144 more starts. DFT relaxed 5 of the proposed structures.", "known_errors": ["Against 9 binding energies of H, O and small molecules on Ru, Rh and Ir, derived from measurements, the mean absolute error was 0.33 eV (29% of the mean size) in rev-vdW-DF2, 0.49 (43%) in r²SCAN+rVV10, 0.33 (29%) in optB88-vdW and 0.29 (25%) in RPBE. In rev-vdW-DF2, all of them were too strong. RPBE's error is mostly that of NH₃ and two alkanes, which it binds too weakly or not at all. In rev-vdW-DF2, 7 differences between them of over 0.2 eV (0.61 on average) were 25% off, and 100% had the right sign. So rev-vdW-DF2 missed our pass mark (0.2 eV and 25%, with differences under 50% off and 85% right in sign). Trends between faces are barely tested. No measured case had a halogen, a precursor or a large ligand, or was on Mo or a compound.", "No measured case had B, Si, P, a bare cluster or a C–C scission, and the error in an energy of formation grows with each atom.", "A random 75 early fragments were searched again, about three times as hard and from another seed. In rev-vdW-DF2 that found a state over 0.1 eV lower (3% of a mean formation energy) in 6 of them, by at most 0.8 eV. The larger ones among them had had about 50 to 65 starts on PET-MAD, where later ones have 112."], "first_starts_that_became_something_else_on_PET-MAD": {"cyclo[C(C)CCCC]*": 1}, "formation_energy_eV": {"reaction": "6 CH4(g) → chain-C6* + 12 H2(g)", "rev-vdW-DF2": 12.09, "r²SCAN+rVV10": 13.22, "optB88-vdW": 11.9, "RPBE": 13.45, "range": "1.55 eV, 12% of their mean size (1.32 eV without RPBE)", "signs": "agree"}, "formation_energy_per_atom_eV": {"rev-vdW-DF2": 2.02, "r²SCAN+rVV10": 2.2, "optB88-vdW": 1.98, "RPBE": 2.24}, "in_rev-vdW-DF2": {"bonded": "C to 2 Rh and 1 Si; C to 1 Rh and 1 Si; C to 1 Si", "bonds_to_the_slab_Å": {"C1–Si(s)": [1.79], "C1–Rh(s)": [2.08, 2.27], "C2–Si(s)": [1.89], "C2–Rh(s)": [2.34], "C6–Si(s)": [1.81]}, "own_bonds_Å": {"C1–C2": 1.43, "C2–C3": 1.38, "C3–C4": 1.24, "C4–C5": 1.34, "C5–C6": 1.25}, "bader_charge_e": -2.5, "bader_charges_e": {"C1": -0.99, "C2": -0.57, "C3": -0.15, "C4": 0.03, "C5": -0.21, "C6": -0.6}, "work_function_eV": {"clean": 4.84, "with_it": 5.08}, "d_band_centre_of_the_bonded_atoms_when_clean_eV": -2.06, "largest_move_of_a_slab_atom_Å": 0.43, "poses_and_their_eV_above_it_on_the_structures_mesh": [["C to 2 Rh and 1 Si; C to 1 Rh and 1 Si; C to 1 Si", 0.0], ["C to 2 Rh and 1 Si; C to 1 Rh and 1 Si; C to 1 Si", 0.17], ["C to 2 Rh and 1 Si; C to 1 Rh and 1 Si; C to 1 Si", 0.2], ["C to 1 Rh and 1 Si (×2)", 0.22], ["C to 1 Si (×2); C to 2 Rh and 2 Si", 0.34]], "structure_Å": "C1 0.00 0.00 0.91; C2 -0.34 1.27 1.48; C3 -1.39 1.47 2.36; C4 -2.53 1.62 2.82; C5 -3.85 1.68 2.59; C6 -4.92 1.74 1.96; Rh(s) 1.13 0.03 -0.84; Rh(s) -1.45 0.95 -0.56; Si(s) -0.95 -1.40 0.30; Si(s) 0.59 2.28 0.19; Si(s) -5.51 1.81 0.25"}, "run_times": ["a search for a fragment's poses with the learned potential PET-MAD (102 atoms): 530 s on 16 vCPUs (AMD EPYC).", "relaxations with a learned potential, and not DFT (102 atoms): 16 s on one shared H100.", "rev-vdW-DF2 relaxation of a slab, 6 runs (96 to 102 atoms): 34 to 480 s each on 16 vCPUs (AMD EPYC, Intel Xeon).", "rev-vdW-DF2 single point on a slab, with a search for lower electronic states, 3 runs (96 to 102 atoms): 20 to 901 s each on 16 vCPUs (AMD EPYC, Intel Xeon).", "r²SCAN+rVV10 single point on a slab, with a search for lower electronic states, 2 runs (96 to 102 atoms): 98 to 126 s each on 16 vCPUs (AMD EPYC).", "optB88-vdW single point on a slab, with a search for lower electronic states, 2 runs (96 to 102 atoms): 34 to 77 s each on 16 vCPUs (AMD EPYC, Intel Xeon).", "RPBE single point on a slab, with a search for lower electronic states, 2 runs (96 to 102 atoms): 19 to 35 s each on 16 vCPUs (AMD EPYC).", "rev-vdW-DF2 force constants of an adsorbate by finite differences in the DFT code (102 atoms): 1,405 s on 16 vCPUs (Intel Xeon)."]}